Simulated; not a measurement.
{"formula": "Ti6MoAl", "space_group": "R-3m", "property": "magnetic ground state among collinear orders", "method": {"name": "r²SCAN", "program": "dft", "known_error": "On metals with no moment on V to Ni or in an f shell in our tests, it told rightly whether a magnet has a net moment or is an antiferromagnet in 4 of 7, gave moments to 7 of 18 that have no magnetic order, and made weak magnets' moments several times too large. Its competing phases and elements may have used any of our builds. Put on one zero, their energies agreed within 0.13 meV per atom in nine of ten, but about one magnetic run in fifty ended in another state."}, "notes": ["The moments are spins alone, and a site's is that within a sphere whose radius is about 0.4 of its atom's shortest bond.", "A label such as Ti1 counts that element's sites, in the structure's order.", "r²SCAN can give a metal moments that are too large, or that the real one lacks, and can choose the wrong order."], "caution": "Some of these results are doubtful; see the notes after them.", "structure": {"cell": {"a": 4.583, "c": 22.28}, "sites": [["Ti", "6c", 0, 0, 0.1195], ["Ti", "6c", 0, 0, 0.2466], ["Ti", "6c", 0, 0, 0.369], ["Mo", "3a", 0, 0, 0], ["Al", "3b", 0, 0, 0.5]], "relaxed_in": "r²SCAN", "starting_structure": "a calculated one from the Alexandria database"}, "values": {"magnetic_order": "antiferromagnetic", "kind_of_order_is_decided_in_this_method": true, "net_moment_μB_per_formula_unit": 0.0, "site_moments_μB": {"Ti1": [0.84, -0.84], "Ti2": [1.22, -1.22], "Al": [0.07, -0.07]}, "list_of_orders": [{"order": "the ground state's order (spins opposed in none of the Ti1–Ti2 pairs at 2.75 Å, none at 2.82 Å and all of the Ti2–Ti2 pairs at 4.71 Å)", "energy_meV_per_magnetic_atom": -5.0}, {"order": "parallel spins", "energy_meV_per_magnetic_atom": 0}, {"order": "spins opposed in none of the Ti1–Ti2 pairs at 2.75 Å, all at 2.82 Å and none of the Ti2–Ti2 pairs at 4.71 Å", "energy_meV_per_magnetic_atom": 18.1}]}, "ground_state": {"method": "r²SCAN", "program": "dft", "energy_above_hull_meV_per_atom": 44}, "notes_on_the_results": {"notes": ["By their coarse meshes of k-points, the list's energies can be several meV off.", "Spins are parallel out to 4.58 Å, and opposed in all of the Ti2–Ti2 pairs at 4.69 Å and in all of the Ti1–Ti2 pairs at 5.30 Å.", "This is the lowest state found from 46 collinear starts. The list's distances and energies, per magnetic atom, are from rougher runs with fewer k-points, on the structure relaxed from parallel spins. With the two compared states relaxed and with the full k-points, this state lies 6.4 meV per magnetic atom below parallel spins. The list leaves out further states, from +28 up. The atoms that count as magnetic here are 2/3 of the Ti."]}}